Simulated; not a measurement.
{"formula": "Sr3Au2Al9", "space_group": "Immm", "property": "plasma frequency and Fermi velocity", "method": {"name": "r²SCAN", "program": "The DFT code and BoltzTraP2 26.3.1", "known_error": "In our tests on 28 metals, its plasma frequencies missed the measured ones by 13% in the median and were mostly too high, most of all in the magnets Fe and FeSn, at 1.7 and 2.6 times the measured."}, "notes": ["BoltzTraP2 interpolated the bands from 818 irreducible k-points. The sums over the Fermi surface are at 300 K, without spin–orbit coupling. The plasma frequency is Drude's, unscreened. All electrons are taken to have one mean free path λ, which isn't calculated. Correlations that make electrons heavier are left out."], "values": {"plasma_frequency_eV": 3.98, "rms_fermi_velocity_1e5_m_per_s": 6.03, "resistivity_times_mean_free_path_1e-16_ohm_m2": 19.7, "lowest_plasma_frequency_eV": 3.38, "highest_plasma_frequency_eV": 4.29, "resistivity_times_mean_free_path_along_best_axis_1e-16_ohm_m2": 17.0, "resistivity_times_mean_free_path_along_worst_axis_1e-16_ohm_m2": 25.0}, "structure": {"cell": {"a": 4.475, "b": 10.411, "c": 12.872}, "sites": [["Sr", "2a", 0, 0, 0], ["Sr", "4i", 0, 0, 0.3121], ["Au", "4h", 0, 0.2252, 0.5], ["Al", "2d", 0.5, 0, 0.5], ["Al", "8l", 0, 0.2806, 0.1255], ["Al", "8l", 0, 0.3641, 0.3321]], "relaxed_in": "r²SCAN", "starting_structure": "a calculated one from the Alexandria database"}, "ground_state": {"method": "r²SCAN", "program": "dft", "energy_above_hull_meV_per_atom": 104, "magnetic_order": "none"}, "notes_on_the_results": {"notes": ["The plasma frequency is 4.29 eV along a, 4.21 along b and 3.38 along c, with a root mean square of 3.98. On their own k-mesh, these sums have 0.36 states per eV and atom at the Fermi level.", "The resistivity times λ is 17.0 × 10⁻¹⁶ Ω m² along a, 18.8 along b and 25.0 along c, with a harmonic mean of 19.7."]}, "run_times": {"this_property": ["r²SCAN single point with band energies, 7 runs (14 atoms, 135 k-points): from 7 s (bands at 120 k-points) to 22 s (bands at 54 k-points) on 16 vCPUs, summing to 2.0 min.", "BoltzTraP2, band interpolation and Boltzmann transport, 4 runs (14 atoms, 7 bands): from 3 s (54 irreducible k-points) to 8 s (818 irreducible k-points) on 4 vCPUs (AMD EPYC), summing to 20 s.", "Together these used 33 vCPU-minutes."]}}